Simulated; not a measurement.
{"formula": "Co4InS8", "space_group": "F-43m", "property": "a calculation that gave no result", "of": {"calculation": "magnetocrystalline anisotropy", "settings": {"functional": "r2SCAN", "self-consistent": false}}, "method": {"name": "magnetocrystalline anisotropy, for the crystal as relaxed in r²SCAN", "program": "dft"}, "caution": "The crystal's structure or ground state is in some doubt; see the notes after the results.", "structure": {"cell": {"a": 9.714}, "sites": [["Co", "16e", 0.3791, 0.3791, 0.3791], ["In", "4a", 0, 0, 0], ["S", "16e", 0.1437, 0.1437, 0.1437], ["S", "16e", 0.6083, 0.6083, 0.6083]], "relaxed_in": "r²SCAN", "starting_structure": "a calculated one from the Alexandria database"}, "ground_state": {"method": "r²SCAN", "program": "dft", "energy_above_hull_meV_per_atom": 78, "magnetic_order": "ferromagnetic", "kind_of_order_is_decided_in_this_method": false}, "notes_on_the_results": {"notes": ["No orbital moments are given, since in r²SCAN the moments shrink to 0.00 μB or less, from 0.10 in the ground state. By its cubic symmetry the crystal has no anisotropy of second order.", "The remaining notes are on the crystal's structure and ground state.", "The magnetic order is undecided, since the lowest states are too close to rank with confidence. DFT often gives a metal weak moments that the real one lacks, so this one's may not be real.", "The ground state's Fermi level lies less than 0.1 eV below a gap of about 0.8 eV, with 1 hole between them for every 13 atoms."]}, "run_times": {"this_calculation": ["r²SCAN single point with force-theorem magnetic anisotropy, 2 runs (13 atoms, 6×6×6 k-mesh, spin-polarised): 4.3 to 5.2 min each on 4 vCPUs (Intel Xeon)."]}}